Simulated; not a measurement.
{"series": "Zn0.67Mg0.33O with 2n Na on cation sites and n anion vacancies, in a cell of 48 formula units, stress-free", "what_changes": "the number n", "about": "These values are gathered from the members' own records, and the series may have further members that aren't given here. A pair of members is compared in the methods that have both. The methods disagree on it if two put it in opposite orders, each by more than any stated margin, and it's otherwise too close to tell if one is within that margin. Signs are counted likewise. A percentage is null where the mean size is within the margin. Agreement between methods doesn't show that they're right.", "quantities": [{"quantity": "the rock salt phase's energy over the wurtzite phase's, in meV per formula unit", "methods_and_checks": ["DFT, from structures that the learned potential PET-MAD proposed. Each semilocal functional has its own relaxations, and any other method is a single point on those of r²SCAN+rVV10. Rock salt's cations are always quasi-random. The nearest checks against measurements follow, for r²SCAN+rVV10. The dopant's share past which rock salt is lower than wurtzite, against where it first appears in films: 33% off on 4 values (mark 25%). This missed our marks. It's 49% against 35 to 40% in AlScN, 37% against 58% in ZnMgO, and 19% against 30% in AlCrN."], "members": [{"member": "n = 0 (Zn32Mg16O48)", "r²SCAN+rVV10": 15.5, "r²SCAN": 65.0, "PBEsol": 72.9, "LDA": 50.8, "HSE06": 116.6}, {"member": "n = 1 (Zn30Mg16Na2O47)", "r²SCAN+rVV10": -19.9, "r²SCAN": 28.7, "PBEsol": 37.2, "LDA": 9.8, "HSE06": 83.4}, {"member": "n = 2 (Zn28Mg16Na4O46)", "r²SCAN+rVV10": -43.7, "r²SCAN": 2.2, "PBEsol": 10.9, "LDA": -18.0, "HSE06": 56.0}], "agreement": {"margin": 2.0, "all methods": {"on_each_member's_sign": {"agree": 1, "disagree": 2}, "on_each_pair's_order": {"agree": 3, "disagree": 0}}, "r²SCAN against r²SCAN+rVV10": {"on_each_member's_sign": {"agree": 1, "disagree": 2}, "on_each_pair's_order": {"agree": 3, "disagree": 0}, "mean_difference": 48.0, "mean_absolute_difference_as_percent_of_the_mean_size": 182.0, "mean_absolute_difference_in_changes_between_members_as_percent_of_their_mean_size": 6.1}, "PBEsol against r²SCAN+rVV10": {"on_each_member's_sign": {"agree": 1, "disagree": 2}, "on_each_pair's_order": {"agree": 3, "disagree": 0}, "mean_difference": 56.4, "mean_absolute_difference_as_percent_of_the_mean_size": 213.8, "mean_absolute_difference_in_changes_between_members_as_percent_of_their_mean_size": 4.7}, "LDA against r²SCAN+rVV10": {"on_each_member's_sign": {"agree": 2, "disagree": 1}, "on_each_pair's_order": {"agree": 3, "disagree": 0}, "mean_difference": 30.2, "mean_absolute_difference_as_percent_of_the_mean_size": 114.7, "mean_absolute_difference_in_changes_between_members_as_percent_of_their_mean_size": 16.2}, "HSE06 against r²SCAN+rVV10": {"on_each_member's_sign": {"agree": 1, "disagree": 2}, "on_each_pair's_order": {"agree": 3, "disagree": 0}, "mean_difference": 101.0, "mean_absolute_difference_as_percent_of_the_mean_size": 384.5, "mean_absolute_difference_in_changes_between_members_as_percent_of_their_mean_size": 6.1}}}, {"quantity": "the wurtzite phase's gap, in eV", "methods_and_checks": ["DFT, from structures that the learned potential PET-MAD proposed. Each semilocal functional has its own relaxations, and any other method is a single point on those of r²SCAN+rVV10. The gap counts a defect's level. The nearest checks against measurements follow. The HSE06 gap, against AlScN, AlBN, AlYN and ZnMgO films: 12% off on 13 values (mark 10%); the changes are 39% off; 7 of 8 go the right way. This missed our marks."], "members": [{"member": "n = 0 (Zn32Mg16O48)", "r²SCAN+rVV10": 2.03, "r²SCAN": 2.07, "PBEsol": 1.48, "LDA": 1.59, "HSE06": 3.34}, {"member": "n = 1 (Zn30Mg16Na2O47)", "r²SCAN+rVV10": 1.86, "r²SCAN": 1.91, "PBEsol": 1.38, "LDA": 1.46, "HSE06": 3.14}, {"member": "n = 2 (Zn28Mg16Na4O46)", "r²SCAN+rVV10": 1.78, "r²SCAN": 1.85, "PBEsol": 1.34, "LDA": 1.41, "HSE06": 3.02}], "agreement": {"margin": 0.03, "all methods": {"on_each_member's_sign": {"agree": 3, "disagree": 0}, "on_each_pair's_order": {"agree": 3, "disagree": 0}}, "r²SCAN against r²SCAN+rVV10": {"on_each_member's_sign": {"agree": 3, "disagree": 0}, "on_each_pair's_order": {"agree": 3, "disagree": 0}, "mean_difference": 0.0533, "mean_absolute_difference_as_percent_of_the_mean_size": 2.8, "mean_absolute_difference_in_changes_between_members_as_percent_of_their_mean_size": 12.0}, "PBEsol against r²SCAN+rVV10": {"on_each_member's_sign": {"agree": 3, "disagree": 0}, "on_each_pair's_order": {"agree": 3, "disagree": 0}, "mean_difference": -0.49, "mean_absolute_difference_as_percent_of_the_mean_size": 25.9, "mean_absolute_difference_in_changes_between_members_as_percent_of_their_mean_size": 44.0}, "LDA against r²SCAN+rVV10": {"on_each_member's_sign": {"agree": 3, "disagree": 0}, "on_each_pair's_order": {"agree": 3, "disagree": 0}, "mean_difference": -0.403, "mean_absolute_difference_as_percent_of_the_mean_size": 21.3, "mean_absolute_difference_in_changes_between_members_as_percent_of_their_mean_size": 28.0}, "HSE06 against r²SCAN+rVV10": {"on_each_member's_sign": {"agree": 3, "disagree": 0}, "on_each_pair's_order": {"agree": 3, "disagree": 0}, "mean_difference": 1.28, "mean_absolute_difference_as_percent_of_the_mean_size": 67.5, "mean_absolute_difference_in_changes_between_members_as_percent_of_their_mean_size": 28.0}}}, {"quantity": "the barrier to uniform reversal by the layered hexagonal structure, in meV per formula unit", "methods_and_checks": ["DFT, from structures that the learned potential PET-MAD proposed. Each semilocal functional has its own relaxations, and any other method is a single point on those of r²SCAN+rVV10. A barrier is its top over the starting state, so it leaves out the larger climb from any lower structure on the way. Barriers have no measured values. The nearest checks against measurements follow, for r²SCAN+rVV10. The steepest slope of a uniform reversal's energy against its polarisation, in stress-free cells, against alloy films' coercive fields: 4.0 times as large on 9 values (mark 50%). This missed our marks. In clamped AlScN it's 6 times. Films switch by nuclei and moving walls. That slope's relative changes, against those of coercive fields: the changes are 39% off; 12 of 14 go the right way. This met our marks."], "members": [{"member": "n = 0 (Zn32Mg16O48)", "r²SCAN+rVV10": 51.2, "r²SCAN": 59.8, "PBEsol": 59.3, "LDA": 56.4, "HSE06": 70.0}, {"member": "n = 1 (Zn30Mg16Na2O47)", "r²SCAN+rVV10": 40.1, "r²SCAN": 48.1, "PBEsol": 48.2, "LDA": 43.9, "HSE06": 57.3}, {"member": "n = 2 (Zn28Mg16Na4O46)", "r²SCAN+rVV10": 46.3, "r²SCAN": 53.5, "PBEsol": 53.4, "LDA": 49.4, "HSE06": 62.2}], "agreement": {"margin": 2.0, "all methods": {"on_each_member's_sign": {"agree": 3, "disagree": 0}, "on_each_pair's_order": {"agree": 3, "disagree": 0}}, "r²SCAN against r²SCAN+rVV10": {"on_each_member's_sign": {"agree": 3, "disagree": 0}, "on_each_pair's_order": {"agree": 3, "disagree": 0}, "mean_difference": 7.93, "mean_absolute_difference_as_percent_of_the_mean_size": 17.3, "mean_absolute_difference_in_changes_between_members_as_percent_of_their_mean_size": 12.6}, "PBEsol against r²SCAN+rVV10": {"on_each_member's_sign": {"agree": 3, "disagree": 0}, "on_each_pair's_order": {"agree": 3, "disagree": 0}, "mean_difference": 7.77, "mean_absolute_difference_as_percent_of_the_mean_size": 16.9, "mean_absolute_difference_in_changes_between_members_as_percent_of_their_mean_size": 9.0}, "LDA against r²SCAN+rVV10": {"on_each_member's_sign": {"agree": 3, "disagree": 0}, "on_each_pair's_order": {"agree": 3, "disagree": 0}, "mean_difference": 4.03, "mean_absolute_difference_as_percent_of_the_mean_size": 8.8, "mean_absolute_difference_in_changes_between_members_as_percent_of_their_mean_size": 18.9}, "HSE06 against r²SCAN+rVV10": {"on_each_member's_sign": {"agree": 3, "disagree": 0}, "on_each_pair's_order": {"agree": 3, "disagree": 0}, "mean_difference": 17.3, "mean_absolute_difference_as_percent_of_the_mean_size": 37.7, "mean_absolute_difference_in_changes_between_members_as_percent_of_their_mean_size": 26.1}}}, {"quantity": "the barrier on the lowest free path found, in meV per formula unit", "methods_and_checks": ["DFT, from structures that the learned potential PET-MAD proposed. Each semilocal functional has its own relaxations, and any other method is a single point on those of r²SCAN+rVV10. A barrier is its top over the starting state, so it leaves out the larger climb from any lower structure on the way. On a free path the rows of atoms needn't reverse in step, so its barrier depends on the cell's size. The main method is r²SCAN+rVV10. The other methods have only the saddle that is highest in the main one. Barriers have no measured values. The nearest checks against measurements follow, for r²SCAN+rVV10. The steepest slope of a uniform reversal's energy against its polarisation, in stress-free cells, against alloy films' coercive fields: 4.0 times as large on 9 values (mark 50%). This missed our marks. In clamped AlScN it's 6 times. Films switch by nuclei and moving walls. That slope's relative changes, against those of coercive fields: the changes are 39% off; 12 of 14 go the right way. This met our marks."], "members": [{"member": "n = 0 (Zn32Mg16O48)", "note": "Its rows are in step at its top.", "r²SCAN+rVV10": 51.1, "r²SCAN": 59.8, "PBEsol": 59.3, "LDA": 56.3, "HSE06": 70.0}, {"member": "n = 1 (Zn30Mg16Na2O47)", "note": "Its rows are in step at its top.", "r²SCAN+rVV10": 38.2, "r²SCAN": 46.2, "PBEsol": 46.5, "LDA": 42.0, "HSE06": 55.6}, {"member": "n = 2 (Zn28Mg16Na4O46)", "r²SCAN+rVV10": 42.3, "r²SCAN": 49.6, "PBEsol": 49.9, "LDA": 45.5, "HSE06": 58.3}], "agreement": {"margin": 2.0, "all methods": {"on_each_member's_sign": {"agree": 3, "disagree": 0}, "on_each_pair's_order": {"agree": 3, "disagree": 0}}, "r²SCAN against r²SCAN+rVV10": {"on_each_member's_sign": {"agree": 3, "disagree": 0}, "on_each_pair's_order": {"agree": 3, "disagree": 0}, "mean_difference": 8.0, "mean_absolute_difference_as_percent_of_the_mean_size": 18.2, "mean_absolute_difference_in_changes_between_members_as_percent_of_their_mean_size": 10.9}, "PBEsol against r²SCAN+rVV10": {"on_each_member's_sign": {"agree": 3, "disagree": 0}, "on_each_pair's_order": {"agree": 3, "disagree": 0}, "mean_difference": 8.03, "mean_absolute_difference_as_percent_of_the_mean_size": 18.3, "mean_absolute_difference_in_changes_between_members_as_percent_of_their_mean_size": 5.4}, "LDA against r²SCAN+rVV10": {"on_each_member's_sign": {"agree": 3, "disagree": 0}, "on_each_pair's_order": {"agree": 3, "disagree": 0}, "mean_difference": 4.07, "mean_absolute_difference_as_percent_of_the_mean_size": 9.3, "mean_absolute_difference_in_changes_between_members_as_percent_of_their_mean_size": 15.5}, "HSE06 against r²SCAN+rVV10": {"on_each_member's_sign": {"agree": 3, "disagree": 0}, "on_each_pair's_order": {"agree": 3, "disagree": 0}, "mean_difference": 17.4, "mean_absolute_difference_as_percent_of_the_mean_size": 39.7, "mean_absolute_difference_in_changes_between_members_as_percent_of_their_mean_size": 22.5}}}, {"quantity": "the polarisation that reverses by the layered hexagonal structure, in μC/cm²", "methods_and_checks": ["DFT, from structures that the learned potential PET-MAD proposed. Each semilocal functional has its own relaxations, and any other method is a single point on those of r²SCAN+rVV10. The nearest checks against measurements follow, for r²SCAN+rVV10. The polarisation, against the remanent one of AlScN, AlBN, AlYN, AlGdN, GaScN and ZnMgO films: 7% off on 15 values (mark 10%); the changes are 37% off; 6 of 6 go the right way. This met our marks."], "members": [{"member": "n = 0 (Zn32Mg16O48)", "r²SCAN+rVV10": 82.5, "r²SCAN": 82.2, "PBEsol": 82.6, "LDA": 84.9}, {"member": "n = 1 (Zn30Mg16Na2O47)", "r²SCAN+rVV10": 77.2, "r²SCAN": 77.0, "PBEsol": 77.4, "LDA": 79.3}, {"member": "n = 2 (Zn28Mg16Na4O46)", "r²SCAN+rVV10": 72.8, "r²SCAN": 72.7, "PBEsol": 73.0, "LDA": 74.9}], "agreement": {"margin": 0.3, "all methods": {"on_each_member's_sign": {"agree": 3, "disagree": 0}, "on_each_pair's_order": {"agree": 3, "disagree": 0}}, "r²SCAN against r²SCAN+rVV10": {"on_each_member's_sign": {"agree": 3, "disagree": 0}, "on_each_pair's_order": {"agree": 3, "disagree": 0}, "mean_difference": -0.2, "mean_absolute_difference_as_percent_of_the_mean_size": 0.3, "mean_absolute_difference_in_changes_between_members_as_percent_of_their_mean_size": 2.1}, "PBEsol against r²SCAN+rVV10": {"on_each_member's_sign": {"agree": 3, "disagree": 0}, "on_each_pair's_order": {"agree": 3, "disagree": 0}, "mean_difference": 0.167, "mean_absolute_difference_as_percent_of_the_mean_size": 0.2, "mean_absolute_difference_in_changes_between_members_as_percent_of_their_mean_size": 1.0}, "LDA against r²SCAN+rVV10": {"on_each_member's_sign": {"agree": 3, "disagree": 0}, "on_each_pair's_order": {"agree": 3, "disagree": 0}, "mean_difference": 2.2, "mean_absolute_difference_as_percent_of_the_mean_size": 2.8, "mean_absolute_difference_in_changes_between_members_as_percent_of_their_mean_size": 3.1}}}]}